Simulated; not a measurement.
{"formula": "CrMnSb2", "space_group": "P-3m1", "property": "magnetic moments under pressure", "method": {"name": "r²SCAN, from cells of slightly less and more volume with the shape and atoms relaxed, at 0 K", "program": "dft", "known_error": "In our tests of r²SCAN on three strongly magnetic metals, the net moment's fall with pressure was within 12% of the measured one in two of them, but three times too small in YFe₂, and in 29 crystals whose d ln m/d ln V was 1 or more, another meta-GGA found no magnetic order in half, and typically differed by a factor of two in the rest."}, "notes": ["r²SCAN can give V, Cr or Mn moments that are too large, or that the real metal lacks, and may then make it far too soft. In one test, on ten metals in which a third or more of the atoms were of those elements and had at least 1 μB, three bulk moduli were 24 to 43% below the measured ones, and the rest within 18%.", "The values leave out spin–orbit coupling.", "The remaining notes are on the crystal's structure and ground state.", "r²SCAN puts the magnetic metals Cr, Fe and Co too low in energy beside many of their compounds, so one that has been made can seem unstable, most of all where that element is among its competing phases.", "r²SCAN can give a metal moments that are too large, or that the real one lacks, and can choose the wrong order."], "structure": {"cell": {"a": 4.064, "c": 6.058}, "sites": [["Cr", "1a", 0, 0, 0], ["Mn", "1b", 0, 0, 0.5], ["Sb", "2d", "1/3", "2/3", 0.2463]], "relaxed_in": "r²SCAN", "starting_structure": "a calculated one from the Materials Project"}, "values": {"log_moment_slope_with_log_volume": 0.6, "hydrostatic_bulk_modulus_GPa": 66.3}, "ground_state": {"method": "r²SCAN", "program": "dft", "energy_above_hull_meV_per_atom": 5, "magnetic_order": "ferromagnetic"}, "notes_on_the_results": {"notes": ["With 2% less and more volume (steps of 0.02 in ln V), and the shape and atoms relaxed, in the same magnetic order, the pressure changes by +1.35 and −1.30 GPa, which is a bulk modulus of 66.3 GPa. Each 1% of volume changes a by 0.31% and c by 0.37%.", "The integral of the spin density's size, which is 2.11 μB per atom, changes by −1.24% when squeezed and by +1.15% when stretched, so d ln m/d ln V is 0.60. The net moment changes by −0.045 and +0.032 μB per formula unit."]}, "run_times": {"this_property": ["r²SCAN relaxation in a fixed cell, 5 runs (4 atoms, 2,816 k-points, spin-polarised): from 11 s (1 step) to 22 s (2 steps) on 16 vCPUs, summing to 81 s."]}}